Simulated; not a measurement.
{"formula": "WPdPt4", "space_group": "Pmmm", "property": "Bader charges", "method": {"name": "r²SCAN, with Bader's analysis of the density", "program": "our DFT code", "known_error": "In our tests on over 100 crystals, our DFT code's and VASP's mean charges of an element differed by 0.01 e in the median, and by about 0.3 e at most, in perchlorates, where our DFT code's match a calculation with all the electrons."}, "notes": ["Sites are numbered by element in the order of the structure's list, and are given only where an element's atoms differ by 0.05 e or more.", "A Bader charge is not an oxidation state: in a salt it's usually smaller, and in an alloy it also counts how the atoms share the space.", "Our own script averages the atoms' charges, and gives any maximum of the density on a bond between two like atoms of a non-metal or metalloid to those atoms.", "Electrons between the atoms, as in an electride, count as an atom's unless the density has a maximum there.", "The values leave out spin–orbit coupling."], "values": {"mean_charges_e": {"W": 1.24, "Pd": 0.11, "Pt": -0.34}, "charges_of_unlike_sites_e": {"Pt1": -0.25, "Pt2": -0.42}, "mean_basin_volumes_Å3": {"W": 12.7, "Pd": 14.2, "Pt": 16.1}}, "structure": {"cell": {"a": 2.762, "b": 3.982, "c": 8.292}, "sites": [["W", "1a", 0, 0, 0], ["Pd", "1h", 0.5, 0.5, 0.5], ["Pt", "2q", 0, 0, 0.3276], ["Pt", "2t", 0.5, 0.5, 0.1616]], "relaxed_in": "r²SCAN", "starting_structure": "a calculated one from the Alexandria database"}, "ground_state": {"method": "r²SCAN", "program": "our DFT code", "energy_above_hull_meV_per_atom": 26, "magnetic_order": "none"}, "run_times": {"this_property": ["Our DFT code, r²SCAN single point with Bader charges (6 atoms, 936 k-points): 64 s on 4 vCPUs (Intel Xeon)."]}}